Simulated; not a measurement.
{"formula": "Al2SiO4(OH)2", "space_group": "Pnma", "property": "the elastic constants, and the bulk, shear and Young's moduli", "method": {"name": "small strains, starting from the crystal as relaxed in RPBE", "program": "our DFT code", "run_in": "RPBE", "as_run": ["Our DFT code strained the relaxed crystal, in RPBE."], "in_general": "The cell is strained slightly along each independent direction, its atoms are relaxed, and the elastic constants are read from the stresses, in the ground state's own method and magnetic order. The moduli are Hill's means for a dense polycrystal at 0 K. They say how a perfect crystal gives at first, and nothing of when it yields or breaks. Our DFT code, VASP or ABINIT gives the forces and stresses, and our own scripts fit the constants to them. Outside our DFT code they also relax the atoms, and they correct VASP's stress for its cutoff.", "caveats": ["The real crystal has each H in one of two places at random. This is an ordered model of it."]}, "notes": ["Our DFT code strained the relaxed crystal, in RPBE."], "caution": "Some of these results are doubtful; see the notes after them.", "structure": {"cell": {"a": 9.114, "b": 8.737, "c": 4.77}, "sites": [["Al", "8d", 0.1309, 0.0809, 0.0954], ["H", "8d", 0.2217, 0.133, 0.5471], ["Si", "4c", 0.4402, 0.25, 0.8946], ["O", "4c", 0.0321, 0.25, 0.302], ["O", "4c", 0.2563, 0.25, 0.9343], ["O", "8d", 0.0081, 0.5966, 0.208], ["O", "8d", 0.2487, 0.5601, 0.9054]], "relaxed_in": "RPBE", "starting_structure": "a calculated one from the Open Quantum Materials Database"}, "values": {"bulk_modulus_in_GPa": null, "shear_modulus_in_GPa": null, "Young's_modulus_in_GPa": null}, "notes_on_the_results": {"notes": ["Stiffness: a strain of about 1% moves atoms by up to 0.71 Å, too far for the stresses to be taken as linear in it, so there are no reliable elastic constants. The crystal is very soft along that motion, or unstable. Atoms of the site H move furthest, one of them roughly along [110], under the strain ε₁ = −1%, ε₄ = −1.5% (x along a and y in the plane of a and b).", "A linear fit to the stresses all the same gives, in GPa, C₁₁ = 246, C₁₂ = 34.4, C₁₃ = 145, C₂₂ = 233, C₂₃ = 55.3, C₃₃ = 242, C₄₄ = 80.5, C₅₅ = 107, C₆₆ = 83.5 (atoms relaxed under strains of about 1%, x along a and y in the plane of a and b). Hill's mean of those gives a bulk modulus of 130 GPa and a shear modulus of 82.7 GPa. These numbers may be far off, and don't count as results."]}, "run_times": {"this_calculation": ["Our DFT code, RPBE relaxation in a fixed cell for the elastic constants, 6 runs (44 atoms, 54 k-points): from 19 s to 32 s (both of those: 6 steps) on 16 vCPUs, summing to 2.5 min."]}}